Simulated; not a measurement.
{"series": "Zr in place of Cu at the grain boundaries of CuAl2 (θ phase)", "what_changes": "the boundary", "about": "These values are gathered from the members' own records, and the series may have further members that aren't given here. A pair of members is compared in the methods that have both. The methods disagree on it if two put it in opposite orders, each by more than any stated margin, and it's otherwise too close to tell if one is within that margin. Signs are counted likewise. A percentage is null where the mean size is within the margin. Agreement between methods doesn't show that they're right.", "quantities": [{"quantity": "segregation energy, in eV: the guest's lowest form at the boundary less its lowest in the bulk, so negative where it's bound", "methods_and_checks": ["r²SCAN relaxations, from a learned potential's search, with the other methods as single points on those structures, scaled to their own lattices. They're at 0 K, with one guest in a small periodic cell. A guest is kept to its named sort of site, in the bulk too, though it may prefer another. In our tests on 6 cases in conducting compounds, twice the area moved the lowest segregation energy by 0.03 eV on average (3% of the mean size, and at most 0.05 eV), and the change in the work of separation by 0.02 eV on average (2% of the mean size, and at most 0.03 eV). Harder searches on other potentials found a form over 0.05 eV lower, in the bulk or at the boundary, in 1 of 20 random cases, and on the faces in 1 of 20. The wider cells were of NiAl, RuAl and TiN, the searches were in those, ZrN and TaN, and neither had a silicide or an antisite. Too few measurements could be compared to pass or fail our segregation energies in conducting compounds. Against the only one, a loosely measured free energy in NiAl, r²SCAN bound the guest too strongly, by 438% of the measured size."], "members": [{"member": "(101)[010] symmetric tilt boundary", "note": "A form at the boundary that relaxed about 0.2 eV lower isn't counted, since in it the guest and another defect lie apart. A form that counts at the boundary moves three or more of the host's atoms by over 0.6 Å in this narrow cell, so its energy may depend on the coverage. ", "r²SCAN": -1.22, "PBEsol": -0.99, "RPBE": -0.96}, {"member": "(112)[1-10] symmetric tilt boundary", "r²SCAN": -2.01, "PBEsol": -1.92, "RPBE": -1.68}, {"member": "Σ5 (310)[001] symmetric tilt boundary", "note": "A form at the boundary that relaxed about 0.2 eV lower isn't counted, since in it the guest and another defect lie apart. A form that counts at the boundary moves three or more of the host's atoms by over 0.6 Å in this narrow cell, so its energy may depend on the coverage. ", "r²SCAN": -1.41, "PBEsol": -1.13, "RPBE": -1.08}, {"member": "(211) twin boundary", "note": "A form at the boundary that relaxed about 0.7 eV lower isn't counted, since in it the guest or a host's atom moved to the other element's site.", "r²SCAN": -1.23, "PBEsol": -1.0, "RPBE": -0.98}], "agreement": {"margin": 0.05, "all methods": {"on_each_member's_sign": {"agree": 4, "disagree": 0}, "on_each_pair's_order": {"agree": 5, "disagree": 0, "too_close_to_tell": 1}}, "PBEsol against r²SCAN": {"on_each_member's_sign": {"agree": 4, "disagree": 0}, "on_each_pair's_order": {"agree": 5, "disagree": 0, "too_close_to_tell": 1}, "mean_difference": 0.207, "mean_absolute_difference_as_percent_of_the_mean_size": 14.1, "mean_absolute_difference_in_changes_between_members_as_percent_of_their_mean_size": 22.4}, "RPBE against r²SCAN": {"on_each_member's_sign": {"agree": 4, "disagree": 0}, "on_each_pair's_order": {"agree": 5, "disagree": 0, "too_close_to_tell": 1}, "mean_difference": 0.292, "mean_absolute_difference_as_percent_of_the_mean_size": 19.9, "mean_absolute_difference_in_changes_between_members_as_percent_of_their_mean_size": 12.2}}}, {"quantity": "change in the ideal work of separation, in eV for each guest, when the boundary is parted into two free faces, with the guest in its lowest form on or just under either face", "methods_and_checks": ["r²SCAN relaxations, from a learned potential's search, with the other methods as single points on those structures, scaled to their own lattices. They're at 0 K, with one guest in a small periodic cell. A guest is kept to its named sort of site, in the bulk too, though it may prefer another. In our tests on 6 cases in conducting compounds, twice the area moved the lowest segregation energy by 0.03 eV on average (3% of the mean size, and at most 0.05 eV), and the change in the work of separation by 0.02 eV on average (2% of the mean size, and at most 0.03 eV). Harder searches on other potentials found a form over 0.05 eV lower, in the bulk or at the boundary, in 1 of 20 random cases, and on the faces in 1 of 20. The wider cells were of NiAl, RuAl and TiN, the searches were in those, ZrN and TaN, and neither had a silicide or an antisite. Too few measurements could be compared to pass or fail our changes to cohesion in conducting compounds. r²SCAN had the right sign for 0 of 2 guests that mechanical tests find to strengthen NiAl's boundaries, or for 2 of 2 with the guest left where the cut finds it. No other compound was checked."], "members": [{"member": "(101)[010] symmetric tilt boundary", "note": "A form at the boundary that relaxed about 0.2 eV lower isn't counted, since in it the guest and another defect lie apart. A form that counts at the boundary moves three or more of the host's atoms by over 0.6 Å in this narrow cell, so its energy may depend on the coverage. ", "r²SCAN": -0.5, "PBEsol": -0.49, "RPBE": -0.28}, {"member": "(112)[1-10] symmetric tilt boundary", "note": "A form that counts on the faces moves three or more of the host's atoms by over 0.6 Å in this narrow cell, so its energy may depend on the coverage. So its faces are metastable, and the value of a guest that disturbs them is unsure by up to about 0.7 eV.", "r²SCAN": -0.31, "PBEsol": -0.27, "RPBE": -0.08}, {"member": "Σ5 (310)[001] symmetric tilt boundary", "note": "A form at the boundary that relaxed about 0.2 eV lower isn't counted, since in it the guest and another defect lie apart. A form that counts at the boundary moves three or more of the host's atoms by over 0.6 Å in this narrow cell, so its energy may depend on the coverage. A form on the faces that relaxed about 0.4 eV lower isn't counted, since in it the host slid or rebuilt. A form that counts on the faces moves three or more of the host's atoms by over 0.6 Å in this narrow cell, so its energy may depend on the coverage. ", "r²SCAN": -0.23, "PBEsol": -0.3, "RPBE": 0.01}, {"member": "(211) twin boundary", "note": "A form at the boundary that relaxed about 0.7 eV lower isn't counted, since in it the guest or a host's atom moved to the other element's site. A form that counts on the faces moves three or more of the host's atoms by over 0.6 Å in this narrow cell, so its energy may depend on the coverage. ", "r²SCAN": -0.61, "PBEsol": -0.64, "RPBE": -0.39}], "agreement": {"margin": 0.05, "all methods": {"on_each_member's_sign": {"agree": 3, "disagree": 0, "too_close_to_tell": 1}, "on_each_pair's_order": {"agree": 5, "disagree": 0, "too_close_to_tell": 1}}, "PBEsol against r²SCAN": {"on_each_member's_sign": {"agree": 4, "disagree": 0}, "on_each_pair's_order": {"agree": 5, "disagree": 0, "too_close_to_tell": 1}, "mean_difference": -0.0125, "mean_absolute_difference_as_percent_of_the_mean_size": 9.1, "mean_absolute_difference_in_changes_between_members_as_percent_of_their_mean_size": 27.8}, "RPBE against r²SCAN": {"on_each_member's_sign": {"agree": 3, "disagree": 0, "too_close_to_tell": 1}, "on_each_pair's_order": {"agree": 6, "disagree": 0}, "mean_difference": 0.227, "mean_absolute_difference_as_percent_of_the_mean_size": 55.2, "mean_absolute_difference_in_changes_between_members_as_percent_of_their_mean_size": 5.3}}}]}